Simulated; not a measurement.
{"formula": "Cu2CdGeTe4", "space_group": "I-42m", "property": "surface energy and band edges", "of": {"face": "(1 1 0)", "terminations": ["Te, with 2 Cu at 0.12 Å beneath it as cut", "CdGeTe2, with Te at 2.05 Å beneath it as cut"]}, "method": {"name": "r²SCAN+rVV10 on a slab, with HSE06 for the band edges that are marked so", "program": "dft", "known_error": "In our tests on ten faces, ionisation energies were on average 0.4 eV off in HSE06 and 0.8 in r²SCAN, and up to 1.1 and 1.7 too low (MgO), and seven faces' affinities 0.3 and 0.4 eV off on average, and up to 0.9 and 1.2; the surface energy is untested."}, "notes": ["The band edges given are the crystal's own.", "The surface stress is rough: in our test on one face of a metal, it went from 0.8 to 1.9 N/m with the mesh and the thickness.", "The cut breaks 3.9 Cu–Te (2.56 Å), 1.9 Cd–Te (2.82 Å) and 1.9 Ge–Te (2.63 Å) bonds per nm², for the two new faces together.", "The slab's two sides differ, so its energy and stress are their means, and any pair of numbers is in the order of the terminations.", "The slab is bare and stoichiometric. A learned potential (PET-OMat) chose its cut and starting positions, from which r²SCAN+rVV10 relaxed it, with its middle held. A reconstruction may have been missed.", "The remaining notes are on the crystal's structure and ground state.", "r²SCAN+rVV10 puts Cu's and Ag's filled d levels too high, so such a compound's gap is typically 0.6 to 1.1 eV too narrow, and can close.", "With spin–orbit coupling a gap in r²SCAN+rVV10 is usually too narrow, so it needn't be nearer the real one than the gap without."], "caution": "Some of these results are doubtful; see the notes after them.", "structure": {"cell": {"a": 6.151, "c": 11.918}, "sites": [["Cu", "4d", 0, 0.5, 0.25], ["Cd", "2a", 0, 0, 0], ["Ge", "2b", 0, 0, 0.5], ["Te", "8i", 0.2359, 0.2359, 0.3622]], "relaxed_in": "r²SCAN+rVV10", "starting_structure": "a calculated one from the Materials Project", "slab": {"atoms": 40, "thickness_A": 21.7, "surface_cell": {"a": 7.38, "b": 7.38, "gamma": 107.8}}}, "values": {"mean_surface_energy_J_per_m2": 0.53, "ionisation_energy_eV": [5.22, 5.16], "electron_affinity_eV": [5.06, 5.0], "ionisation_energy_hse06_eV": [5.61, 5.44], "electron_affinity_hse06_eV": [4.93, 4.76], "work_function_eV": [5.27, 5.2], "mean_tensile_surface_stress_averaged_over_directions_N_per_m": 0.6, "outer_atoms_move_out_from_slab_middle_A": [{"Te": 0.3}, {"Cd": -0.54, "Ge": 0.24, "Te": 0.11}]}, "ground_state": {"method": "r²SCAN+rVV10", "program": "dft", "energy_above_hull_meV_per_atom": 13, "magnetic_order": "none"}, "notes_on_the_results": {"notes": ["The slab has no gap, because its faces have states of their own or charge passes between them. Moments or a larger reconstruction could open a gap and lower the energy.", "HSE06 was run on a mesh that is coarse for a slab with no gap, so its band edges are less sure.", "The values leave out spin–orbit coupling, which takes the crystal's gap from 0.16 to 0.00 eV, and can move both band edges. If it inverts the bands, the real face may have states that cross the gap."]}, "run_times": {"this_property": ["The learned potential PET-OMat, screening and relaxations of candidate slabs, 4 runs (at most 128 atoms): from 37 s (1 face) to 3.5 min (13 faces) on 16 vCPUs, summing to 6.0 min.", "r²SCAN+rVV10 relaxation in a fixed cell, 7 runs (cell with vacuum): from 2.6 min (24 atoms, 16 k-points, 3 steps) to 27 min (64 atoms, 8 k-points, 5 steps) on 16 vCPUs, summing to 66 min.", "r²SCAN+rVV10 single point, 13 runs: from 64 s (24 atoms, 25 k-points, cell with vacuum) to 9.3 min (64 atoms, 15 k-points, cell with vacuum) on 16 vCPUs, summing to 47 min.", "r²SCAN+rVV10 single point, 6 runs: from 19 s (8 atoms, 128 k-points) to 89 s (24 atoms, 9 k-points, cell with vacuum) on 4 vCPUs (AMD EPYC), summing to 5.3 min.", "r²SCAN+rVV10 single point with band energies, 2 runs (cell with vacuum): 3.2 min (32 atoms, 25 k-points, bands at 16 k-points) and 22 min (64 atoms, 15 k-points, bands at 14 k-points) on 16 vCPUs (AMD EPYC).", "r²SCAN+rVV10 single point with band energies (8 atoms, 75 k-points, bands at 1 k-point): 13 s on 4 vCPUs (AMD EPYC).", "HSE06 single point with band energies, 2 runs (8 atoms, 75 k-points): 34 s (bands at 1 k-point) and 46 s (bands at 3 k-points) on 16 vCPUs (AMD EPYC).", "HSE06 single point, 3 runs: from 26 s (8 atoms, 75 k-points) to 16 min (24 atoms, 9 k-points, cell with vacuum) on 16 vCPUs, summing to 24 min.", "HSE06 single point (48 atoms, 6 k-points, cell with vacuum): 4.5 h on 32 vCPUs (AMD EPYC).", "Together these used 189 vCPU-hours.", "These runs were for 4 cuts of its faces together."]}}